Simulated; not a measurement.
{"material": "amorphous SiO₂/largely crystalline HfO₂ with an oxide layer of 50% La and 50% Mo", "family": "dipole layers between amorphous silica and largely crystalline hafnia", "design": {"dopant": "La", "codopant": "Mo", "share": 50}, "added_cations_1e14_per_cm2": {"La": 3.63, "Mo": 3.63}, "method": "Learned potentials made this structure. NEP89 quenched the two films, and PET-MAD relaxed them, and then, with every mass set to 25 u, melted the middle of the stack at 5000 K, held it at 3200 K for 4.5 ps, cooled it to 1400 K in 9 ps and then to 100 K, and relaxed it. r²SCAN at 500 eV (PAW, Γ point, dipole correction) then relaxed it for up to 12 steps, towards 0.12 eV/Å. Atoms tagged 0 stayed where the potentials put them, and those tagged 2 moved as one body. The undoped stacks' and crystalline oxides' values were calculated beforehand in the DFT code, with the same PAW files. A threshold shift is the vacuum step of a blank, which is the same stack with a layer of HfO₂, less this stack's.", "check_against_measurements": "This method missed its check: for six elements, differences between mean shifts were 0.32 V off, where 0.25 was allowed and predicting no change gives 0.44. That supports a large change's direction, and not its size. The other quantities are unchecked. No measured shift was compared for Mo.", "limits": "There is no silicon channel, gate metal or fixed charge, and the layer was put at the interface by hand. The potentials have no explicit long-range electrostatics. PET-MAD's energies favour large dipoles more than r²SCAN's do, so it probably exaggerates differences between layers. The slab's free faces can set its gap. The melt's height is fixed by an assumed volume for each oxide, which the added thickness mostly repeats.", "note": "This is one small glass. Its step scatters from glass to glass by 0.6 to 1.2 V, depending on the layer, so only the mean of many is a prediction. A state's shares are as the DFT code divides it among the atoms, and another division would give other shares.", "zero_of_the_shifts": "The blank only adds HfO₂ to HfO₂, which should shift nothing, yet its vacuum step lies 0.26 ± 0.05 V from that of the stack with no layer, for an unknown cause. So the zero of these shifts is unsure by about that much, and those from the blank were mostly more negative than the measured ones.", "threshold_shift_of_all_cells_V": {"mean": -0.446, "standard_error": 0.066, "cells": 127, "mean_from_the_stack_with_no_layer": -0.179}, "r2SCAN": {"vacuum_step_hafnia_less_silica_eV": -1.626, "slab_gap_eV": 2.783, "highest_filled_state_shares": {"O": 0.91, "Si": 0.02, "Hf": 0.0, "Mo": 0.0, "La": 0.07}, "lowest_empty_state_shares": {"O": 0.39, "Si": 0.0, "Hf": 0.05, "Mo": 0.54, "La": 0.01}, "threshold_shift_V": -0.001, "largest_force_left_eV_per_angstrom": 0.098, "dopants": {"La": {"effective_coordination_number": 4.95, "oxygen_bond_angstrom": 2.396, "share_of_its_oxygens_on_Si": 0.24, "share_of_its_oxygens_on_Hf": 0.41}, "Mo": {"effective_coordination_number": 3.87, "oxygen_bond_angstrom": 1.772, "share_of_its_oxygens_on_Si": 0.0, "share_of_its_oxygens_on_Hf": 0.44}}, "Si_O_Si_bridges": 46, "oxygens_on_one_Si": 4, "O_O_bonds": 0}, "structure_from_the_learned_potentials": {"cell_angstrom": [10.5, 10.5, 30.0], "elements": "O O O Si O Si Si Si O O O O O O Si O Si Si O O O O O O Si O Si O O Si Si Si O Si O O O Si Si O O O O O O O O Si O O O Si O Si O O O O O O Si O Si O Si O Si O Si O Si O O O O O O O Hf O O O O O O Hf Hf Hf O Hf O Hf O O Hf O O O O O O O O O O Hf O O Hf O O O O Hf O Hf Hf O O O O Hf O Hf O O Hf O O O Hf Hf O O Hf Hf Hf Hf O Hf Hf O O Hf O O O O O O Mo Mo La O O O La O La O O O O Mo O La Mo O O O", "tags": "10100011111111100111100011000101010111110011101110101110000000100111000011211211212212221111122212121121122211221111222221211221111121222221222111111111111111111111111111", "positions_angstrom": [[6.082, 7.966, 11.377], [4.009, 0.845, 5.687], [1.534, 1.509, 11.851], [4.506, 9.771, 5.802], [3.148, 3.468, 6.154], [2.521, 4.906, 6.75], [3.654, 5.066, 9.697], [8.978, 2.959, 9.224], [5.529, 10.218, 12.423], [10.071, 5.843, 10.801], [8.867, 2.284, 12.918], [0.034, 9.356, 12.114], [2.197, 5.509, 10.213], [8.677, 7.484, 12.344], [5.41, 1.137, 13.209], [4.399, 2.02, 8.047], [7.486, 9.611, 5.993], [3.75, 2.289, 9.527], [3.759, 1.28, 13.109], [2.177, 2.756, 9.644], [7.94, 9.903, 11.615], [7.993, 0.663, 5.852], [10.472, 0.589, 6.236], [8.596, 8.468, 5.579], [6.394, 9.546, 11.257], [7.476, 6.151, 10.245], [9.773, 7.464, 6.135], [3.448, 8.718, 5.09], [9.188, 4.302, 8.264], [2.97, 0.646, 11.84], [3.411, 1.947, 6.749], [8.808, 6.855, 10.84], [0.634, 7.739, 5.245], [1.146, 2.806, 10.895], [2.069, 1.305, 7.408], [2.589, 9.57, 11.886], [1.499, 7.002, 12.206], [8.974, 9.081, 12.574], [1.088, 5.653, 11.352], [7.797, 2.956, 10.338], [2.666, 6.396, 6.042], [0.243, 10.16, 8.632], [9.12, 8.182, 9.918], [4.401, 3.655, 10.074], [1.126, 4.099, 11.927], [9.349, 5.873, 6.062], [5.979, 9.889, 9.717], [1.36, 8.538, 11.61], [1.199, 8.251, 10.003], [8.902, 1.745, 8.13], [3.8, 0.986, 10.482], [9.834, 4.478, 6.776], [4.688, 5.995, 10.497], [7.664, 2.966, 12.006], [10.25, 2.679, 10.17], [1.863, 9.152, 6.931], [10.144, 7.732, 7.712], [6.03, 9.548, 5.22], [9.42, 3.087, 5.97], [0.948, 4.583, 6.924], [9.185, 1.55, 6.53], [3.348, 5.159, 8.108], [6.004, 6.84, 10.23], [7.209, 9.273, 7.556], [2.166, 7.961, 5.816], [6.238, 2.205, 12.333], [10.424, 8.603, 9.046], [7.6, 4.463, 12.592], [1.078, 0.036, 7.292], [4.611, 9.432, 7.399], [5.838, 8.989, 8.354], [5.655, 7.423, 8.742], [0.629, 4.296, 21.261], [5.769, 2.416, 19.1], [1.631, 4.26, 24.857], [10.469, 0.214, 16.326], [5.605, 7.654, 21.3], [4.07, 0.751, 24.907], [9.347, 1.143, 19.03], [2.233, 4.222, 19.246], [1.666, 2.514, 22.9], [0.48, 0.871, 21.202], [1.63, 0.76, 24.854], [6.883, 7.755, 24.858], [5.657, 0.762, 21.267], [5.508, 4.254, 23.384], [0.26, 4.257, 23.382], [8.176, 6.003, 24.482], [6.289, 9.661, 16.539], [6.997, 2.379, 20.766], [2.515, 0.247, 19.502], [1.573, 6.053, 20.668], [5.957, 4.174, 21.18], [4.073, 4.253, 24.908], [5.508, 0.752, 23.385], [9.321, 0.756, 24.91], [4.301, 4.419, 17.493], [1.668, 9.505, 22.9], [8.195, 7.398, 17.862], [9.324, 4.255, 24.907], [8.055, 7.836, 20.607], [3.579, 5.836, 20.544], [9.639, 2.508, 23.092], [1.418, 8.607, 14.466], [8.056, 0.422, 20.419], [8.174, 9.503, 24.483], [9.644, 9.508, 23.094], [4.391, 2.503, 23.094], [6.908, 9.377, 20.837], [0.653, 2.086, 18.68], [6.918, 6.006, 22.898], [9.642, 6.006, 23.088], [0.431, 7.708, 21.298], [4.351, 4.223, 19.541], [5.338, 9.416, 19.485], [1.52, 2.626, 20.533], [8.173, 2.505, 24.484], [4.393, 9.502, 23.092], [6.919, 9.5, 22.901], [6.882, 4.257, 24.854], [1.632, 7.754, 24.851], [6.237, 1.275, 16.69], [1.669, 6.002, 22.895], [1.561, 0.43, 17.472], [10.315, 6.184, 14.249], [4.393, 6.003, 23.091], [0.257, 0.759, 23.384], [2.746, 9.417, 16.873], [10.5, 3.176, 15.144], [8.673, 2.797, 19.917], [1.156, 9.479, 20.558], [4.433, 0.812, 19.555], [9.324, 7.753, 24.904], [8.05, 0.922, 17.517], [0.26, 7.754, 23.379], [5.511, 7.752, 23.384], [2.924, 6.002, 24.48], [2.923, 2.504, 24.483], [4.073, 7.752, 24.908], [7.055, 6.112, 20.782], [2.924, 9.502, 24.482], [6.916, 2.503, 22.901], [6.88, 0.754, 24.854], [4.427, 7.526, 19.597], [9.53, 4.923, 17.036], [5.748, 5.916, 19.291], [4.535, 0.677, 17.524], [2.57, 8.081, 20.002], [4.566, 7.541, 17.544], [8.899, 9.615, 14.088], [9.368, 6.158, 18.272], [5.42, 4.597, 16.008], [1.538, 3.898, 16.847], [4.401, 8.507, 14.937], [2.203, 1.852, 16.35], [0.528, 6.384, 18.932], [8.696, 9.225, 16.358], [6.462, 5.937, 15.656], [8.709, 4.459, 14.52], [10.443, 7.578, 16.661], [8.568, 5.353, 19.661], [2.233, 6.044, 15.794], [6.67, 3.267, 16.195], [4.5, 9.014, 16.523], [4.456, 4.239, 14.666], [0.129, 1.237, 14.133], [0.951, 7.134, 15.227], [0.003, 9.882, 18.959], [3.545, 2.493, 20.456], [5.855, 1.117, 14.753]]}, "structure_after_r2SCAN": {"cell_angstrom": [10.5, 10.5, 30.0], "elements": "O O O Si O Si Si Si O O O O O O Si O Si Si O O O O O O Si O Si O O Si Si Si O Si O O O Si Si O O O O O O O O Si O O O Si O Si O O O O O O Si O Si O Si O Si O Si O Si O O O O O O O Hf O O O O O O Hf Hf Hf O Hf O Hf O O Hf O O O O O O O O O O Hf O O Hf O O O O Hf O Hf Hf O O O O Hf O Hf O O Hf O O O Hf Hf O O Hf Hf Hf Hf O Hf Hf O O Hf O O O O O O Mo Mo La O O O La O La O O O O Mo O La Mo O O O", "tags": "10100011111111100111100011000101010111110011101110101110000000100111000011211211212212221111122212121121122211221111222221211221111121222221222111111111111111111111111111", "positions_angstrom": [[6.051, 7.95, 11.36], [4.009, 0.845, 5.687], [1.444, 1.485, 11.812], [4.506, 9.771, 5.802], [3.148, 3.468, 6.154], [2.521, 4.906, 6.75], [3.621, 5.055, 9.7], [8.933, 2.966, 9.205], [5.508, 10.182, 12.437], [10.035, 5.81, 10.773], [8.63, 2.348, 12.824], [-0.034, 9.349, 12.032], [2.161, 5.513, 10.191], [8.621, 7.464, 12.286], [5.316, 1.133, 13.139], [4.399, 2.02, 8.047], [7.486, 9.611, 5.993], [3.693, 2.272, 9.512], [3.671, 1.239, 13.069], [2.108, 2.737, 9.606], [7.896, 9.896, 11.514], [7.993, 0.663, 5.852], [10.472, 0.589, 6.236], [8.596, 8.468, 5.579], [6.339, 9.534, 11.234], [7.452, 6.134, 10.19], [9.773, 7.464, 6.135], [3.448, 8.718, 5.09], [9.188, 4.302, 8.264], [2.874, 0.623, 11.806], [3.411, 1.947, 6.749], [8.78, 6.831, 10.784], [0.634, 7.739, 5.245], [1.092, 2.798, 10.866], [2.069, 1.305, 7.408], [2.526, 9.546, 11.882], [1.437, 6.981, 12.189], [8.908, 9.063, 12.474], [1.05, 5.631, 11.33], [7.68, 2.972, 10.227], [2.666, 6.396, 6.042], [0.243, 10.16, 8.632], [9.104, 8.167, 9.888], [4.324, 3.631, 10.092], [1.111, 4.082, 11.905], [9.349, 5.873, 6.062], [5.914, 9.898, 9.708], [1.305, 8.514, 11.593], [1.187, 8.225, 9.982], [8.902, 1.745, 8.13], [3.707, 0.952, 10.448], [9.834, 4.478, 6.776], [4.665, 5.977, 10.488], [7.449, 2.993, 11.871], [10.16, 2.69, 10.212], [1.863, 9.152, 6.931], [10.144, 7.732, 7.712], [6.03, 9.548, 5.22], [9.42, 3.087, 5.97], [0.948, 4.583, 6.924], [9.185, 1.55, 6.53], [3.348, 5.159, 8.108], [5.98, 6.818, 10.219], [7.209, 9.273, 7.556], [2.166, 7.961, 5.816], [6.052, 2.182, 12.166], [10.414, 8.605, 9.039], [7.309, 4.488, 12.444], [1.078, 0.036, 7.292], [4.611, 9.432, 7.399], [5.838, 8.989, 8.354], [5.655, 7.423, 8.742], [0.239, 4.217, 21.073], [5.459, 2.29, 18.849], [1.256, 4.173, 24.646], [10.173, 0.198, 16.171], [5.211, 7.583, 21.082], [3.695, 0.664, 24.696], [9.046, 1.094, 18.926], [1.856, 4.186, 19.127], [1.291, 2.426, 22.689], [0.08, 0.794, 20.987], [1.255, 0.673, 24.642], [6.508, 7.667, 24.647], [5.268, 0.684, 21.067], [5.132, 4.167, 23.173], [-0.116, 4.169, 23.171], [7.801, 5.916, 24.271], [5.982, 9.711, 16.463], [6.632, 2.297, 20.56], [2.165, 0.154, 19.34], [1.21, 5.97, 20.448], [5.574, 4.091, 20.964], [3.698, 4.166, 24.697], [5.132, 0.665, 23.174], [8.945, 0.669, 24.698], [3.859, 4.369, 17.331], [1.293, 9.417, 22.688], [7.81, 7.414, 17.706], [8.948, 4.168, 24.696], [7.668, 7.76, 20.436], [3.225, 5.789, 20.35], [9.264, 2.42, 22.881], [1.171, 8.549, 14.357], [7.66, 0.346, 20.217], [7.799, 9.416, 24.272], [9.269, 9.421, 22.883], [4.016, 2.416, 22.883], [6.522, 9.294, 20.628], [0.336, 2.039, 18.52], [6.542, 5.918, 22.687], [9.267, 5.918, 22.877], [0.057, 7.625, 21.092], [3.966, 4.178, 19.349], [4.956, 9.346, 19.274], [1.172, 2.567, 20.367], [7.798, 2.418, 24.273], [4.017, 9.415, 22.88], [6.544, 9.412, 22.69], [6.507, 4.17, 24.643], [1.257, 7.666, 24.64], [5.944, 1.338, 16.65], [1.293, 5.914, 22.684], [1.259, 0.414, 17.292], [10.154, 6.057, 14.125], [4.018, 5.915, 22.88], [-0.119, 0.671, 23.173], [2.402, 9.372, 16.722], [10.15, 3.161, 15.066], [8.346, 2.734, 19.828], [0.783, 9.38, 20.341], [4.065, 0.732, 19.352], [8.949, 7.666, 24.693], [7.774, 0.954, 17.387], [-0.116, 7.667, 23.168], [5.136, 7.665, 23.173], [2.548, 5.915, 24.269], [2.547, 2.417, 24.272], [3.697, 7.665, 24.697], [6.662, 6.033, 20.566], [2.549, 9.414, 24.271], [6.541, 2.416, 22.69], [6.504, 0.666, 24.643], [4.049, 7.46, 19.351], [9.091, 4.914, 16.844], [5.37, 5.849, 19.066], [4.157, 0.627, 17.313], [2.183, 7.983, 19.757], [4.247, 7.523, 17.309], [8.771, 9.603, 13.976], [8.972, 6.148, 18.076], [5.039, 4.633, 15.876], [1.168, 3.892, 16.693], [4.12, 8.683, 14.763], [1.872, 1.837, 16.165], [0.145, 6.295, 18.734], [8.365, 9.252, 16.232], [6.052, 5.978, 15.492], [8.385, 4.461, 14.378], [10.059, 7.527, 16.497], [8.173, 5.299, 19.444], [1.96, 6.05, 15.775], [6.298, 3.346, 16.167], [4.187, 9.07, 16.386], [4.166, 4.187, 14.499], [-0.132, 1.247, 14.026], [0.676, 7.097, 15.134], [-0.376, 9.799, 18.77], [3.197, 2.421, 20.233], [5.788, 1.211, 14.672]]}, "run_times": ["melt and quench of 2 cells with the learned potential PET-MAD, 64 runs (170 atoms): 2,538 to 6,444 s each on 4 vCPUs (AMD EPYC, Intel Xeon).", "r²SCAN relaxation, 128 runs (170 atoms): 143 to 1,009 s each on 16 vCPUs (AMD EPYC, Intel Xeon).", "HSE06 single point, 4 runs (170 atoms): 505 to 1,265 s each on 16 vCPUs (AMD EPYC, Intel Xeon)."]}